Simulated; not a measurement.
{"formula": "YMnO3", "space_group": "P6_3cm", "property": "the band gap in LAK, TASK, mTASK or HLE17, semilocal stand-ins for a hybrid", "method": {"name": "a meta-GGA made for gaps, starting from the crystal as relaxed in r²SCAN+U (U = 1.7 eV on Mn)", "program": "VASP 6.6.1", "settings": {"functional": "TASK"}, "run_in": "TASK", "in_general": "Each meta-GGA is self-consistent on the ground state's structure and magnetic order, without spin–orbit coupling. Against measured gaps, our mean signed errors for s–p semiconductors and for insulators over 4.5 eV were: TASK +0.1 and −0.5 eV, mTASK +0.4 and +0.5, LAK −0.2 and −2.4, HLE17 −0.3 and −1.7, and r²SCAN −0.6 and −2.5. All were low for oxides with empty d shells, and TASK averaged −0.7 in oxides and fluorides. VASP gives the levels, and our own scripts find the band edges. Any check in GPAW calls Libxc through a wrapper of our own for LAK and HLE17, and makes some of its PAW files afresh."}, "values": {"band_gap_in_TASK_in_eV": 0.93, "excess_of_the_least_direct_gap_over_the_band_gap_in_TASK_in_eV": 0}, "structure": {"cell": {"a": 6.138, "c": 11.446}, "sites": [["Y", "2a", 0, 0, 0], ["Y", "4b", "1/3", "2/3", 0.044], ["Mn", "6c", 0.3338, 0, 0.2753], ["O", "2a", 0, 0, 0.2986], ["O", "4b", "1/3", "2/3", 0.2561], ["O", "6c", 0.3066, 0, 0.1122], ["O", "6c", 0.3596, 0, 0.4383]], "relaxed_in": "r²SCAN+U (U = 1.7 eV on Mn)", "starting_structure": "a measured one from the Crystallography Open Database"}, "notes_on_the_results": {"notes": ["Band gap in TASK, by VASP, on the structure and in the magnetic order that r²SCAN+U gave: 0.93 eV, direct, at Γ. Both edges belong to the majority spin. It has no U, but was started by a run in r²SCAN with one, in the ground state's filling of the d orbitals, and kept that filling.", "Band gap in r²SCAN+U itself, by our DFT code in the ground state: 1.30 eV, direct, at Γ.", "Moments within atomic spheres in TASK: Mn 3.35 μB (r²SCAN+U has 3.25)."], "on_the_method": {"caveats": ["Its ground state is ferrimagnetic by opposed spins, unequal in size or number, on sites that are all alike in the starting structure."]}}, "run_times": {"this_calculation": ["VASP, TASK ground state and band-edge search, including its r²SCAN+U start (30 atoms, 32 k-points, spin-polarised): 81 min on 16 vCPUs (Intel Xeon)."]}}